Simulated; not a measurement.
{"formula": "Li2USnCl8", "space_group": "P-1", "property": "effective masses", "method": {"name": "r²SCAN+U without spin–orbit coupling or phonons, as the bare bands' conductivity masses, averaged over each edge's carriers at 300 K", "program": "The DFT code and BoltzTraP2 26.3.1", "known_error": "We have no test on magnets or on bands as narrow as its electrons', whose masses depend strongly on the functional and the U, and whose real carriers often hop as small polarons."}, "notes": ["A carrier's mass is the harmonic mean over directions.", "The distance to the next band is the least at one k-point, among the states within 0.1 eV of the edge.", "A density-of-states mass is that of one band with both spins which would hold as many carriers.", "The moments are held in their order, which a real crystal may have lost at 300 K. Another order, even of nearly the same energy, can halve or double a heavy mass.", "Values are capped at 50 mₑ. A heavier mass is only rough, and the interpolation's noise can make it far too light.", "These masses can depend strongly on the U, and with the same U two codes differed by a quarter in one of our tests. Real carriers in such a crystal may hop as small polarons, which are left out.", "In reality an actinide's 5f bands are much changed by spin–orbit coupling and by correlation, which are left out, so the figures for any edge that is made of them are only a rough guide.", "Coordinates of k are in the reciprocal axes of the conventional cell.", "The remaining notes are on the crystal's structure and ground state.", "The ground state's moments on uranium are the spins alone, without the orbital moments that spin–orbit coupling brings. The real moments on uranium, and their order, may be quite different, or they may vanish.", "In our tests on UO₂, CeO₂ and CeF₃, the gap in r²SCAN+U was about 1 to 3 eV too narrow (against the measured gaps in Chen and Kaltsoyannis, J. Phys. Chem. C 126, 11426, 2022; Lukens et al., Chemical Science, 2023; and Itoh et al., Journal of Luminescence, 2009).", "r²SCAN+U can choose the wrong magnetic order, or give one to a crystal that really has none."], "caution": "Some of these results are doubtful; see the notes after them.", "structure": {"cell": {"a": 6.456, "b": 6.639, "c": 8.515, "alpha": 107.36, "beta": 90.18, "gamma": 101.28}, "sites": [["Li", "2i", 0.4523, 0.6398, 0.6715], ["U", "1a", 0, 0, 0], ["Sn", "1b", 0, 0, 0.5], ["Cl", "2i", 0.1114, 0.7726, 0.1783], ["Cl", "2i", 0.1132, 0.7555, 0.7086], ["Cl", "2i", 0.3739, 0.2494, 0.0598], ["Cl", "2i", 0.3992, 0.2645, 0.5533]], "relaxed_in": "r²SCAN+U (U = 1 eV on uranium)", "starting_structure": "a calculated one from the Alexandria database"}, "values": {"electron_mass_mₑ": 34, "electron_masses_by_direction_mₑ": {"at 4° from c": 14, "at 12° from the normal to the ac plane": "over 50", "normal to the bc plane": "over 50"}, "electron_density_of_states_mass_mₑ": 11, "effective_density_of_conduction_states_at_300_K_per_cm3": 8.9e+20, "conduction_bottom_at": "Γ", "distance_to_the_next_conduction_band_of_its_spin_eV": 0.37, "distance_to_the_conduction_bottom_of_the_other_spin_eV": 1.01, "hole_mass_mₑ": 2.1, "hole_masses_by_direction_mₑ": {"at 2° from c": 0.76, "at 4° from the normal to the ac plane": 10, "at 4° from a": 36}, "hole_density_of_states_mass_mₑ": 3.5, "effective_density_of_valence_states_at_300_K_per_cm3": 1.6e+20, "valence_top_at": "zone-boundary point k = (0.5, 0, −0.5)", "distance_to_the_next_valence_band_of_its_spin_eV": 0.27, "distance_to_the_valence_top_of_the_other_spin_eV": 0.14}, "ground_state": {"method": "r²SCAN+U", "program": "dft", "energy_above_hull_meV_per_atom": 36, "magnetic_order": "ferromagnetic", "kind_of_order_is_decided_in_this_method": false}, "notes_on_the_results": {"notes": ["Electrons, whose edge lies at Γ: 14.3 mₑ at 4° from c, 63 at 12° from the normal to the ac plane and 290 normal to the bc plane, with a harmonic mean of 33.6. Their density-of-states mass, that of one band with both spins which would hold as many carriers as all their valleys do, is 10.8 mₑ. At the edge's own wavevector, the next band of its spin lies 0.48 eV higher. Among the states within 0.1 eV of the edge, that vertical distance falls to about 0.37 eV. The other spin's edge lies about 1.01 eV higher.", "The gap of these bands, 1.50 eV, is well under HSE06's, 2.72, so their edges may be other states than the real ones, or have other shapes.", "The remaining notes are on the crystal's structure and ground state.", "The magnetic order is undecided, since the lowest states are too close to rank with confidence.", "The gap depends on the order: in r²SCAN+U and on the same k-points, another state, with opposed spins and no net moment, has a gap that is 0.08 eV wider."]}, "run_times": {"this_property": ["r²SCAN+U single point with band energies, 5 runs (12 atoms, 120 k-points, spin-polarised): from 1.8 min (bands at 91 k-points) to 2.5 min (bands at 320 k-points) on 16 vCPUs (Intel Xeon), summing to 11 min.", "BoltzTraP2, band interpolation and Boltzmann transport (12 atoms, 7 bands, 611 irreducible k-points): 9 s on 4 vCPUs (AMD EPYC).", "Together these used 2.9 vCPU-hours."]}}